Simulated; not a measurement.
{"formula": "Sr2GaAlTe5", "space_group": "Cmc2_1", "property": "electric field gradients and quadrupole couplings", "method": {"name": "r²SCAN+rVV10", "program": "dft", "known_error": "In our tests on 74 crystals, 83 quadrupole couplings of various elements lay typically 10% from the measured ones, and within 25% four times in five, though small ones can be far off."}, "notes": ["The gradients are for atoms at rest. Vzz is the tensor's principal value of largest size. A coupling is the size of eQVzz/h, for the isotope's tabulated quadrupole moment Q (Stone, IAEA, INDC(NDS)-0833, 2021). A site's number counts its element's sites in the structure's order.", "Spin–orbit coupling is left out, which can move the gradients at and beside Te. In our tests it moved some heavy elements' by next to nothing, and Bi's in Bi₂Se₃ by over half.", "The remaining notes are on the crystal's structure and ground state.", "Without spin–orbit coupling, a narrow gap in r²SCAN+rVV10 of a compound of Sb, Te, Hg or Tl can be too wide as well as too narrow.", "With spin–orbit coupling a gap in r²SCAN+rVV10 is usually too narrow, so it needn't be nearer the real one than the gap without."], "caution": "Some of these results are doubtful; see the notes after them.", "values": {"sites": {"Sr1": {"Vzz_1e21_V_per_m2": -3.56, "asymmetry": 0.65, "isotope": "87Sr", "quadrupole_coupling_size_MHz": 26.3, "highest_NQR_line_MHz": 4.22}, "Sr2": {"Vzz_1e21_V_per_m2": 2.12, "asymmetry": 0.26, "isotope": "87Sr", "quadrupole_coupling_size_MHz": 15.7, "highest_NQR_line_MHz": 2.6}, "Ga": {"Vzz_1e21_V_per_m2": 2.71, "asymmetry": 0.68, "isotope": "69Ga", "quadrupole_coupling_size_MHz": 11.2, "highest_NQR_line_MHz": 6.03}, "Al": {"Vzz_1e21_V_per_m2": 0.55, "asymmetry": 0.75, "Vzz_axis": "at 64° to its shortest bond (to Te)", "isotope": "27Al", "quadrupole_coupling_size_MHz": 1.95, "highest_NQR_line_MHz": 0.539}, "Te1": {"Vzz_1e21_V_per_m2": -36.5, "asymmetry": 0.62}, "Te2": {"Vzz_1e21_V_per_m2": -22.7, "asymmetry": 0.84}, "Te3": {"Vzz_1e21_V_per_m2": -14.7, "asymmetry": 0.09}, "Te4": {"Vzz_1e21_V_per_m2": 26.0, "asymmetry": 0.64}, "Te5": {"Vzz_1e21_V_per_m2": 33.4, "asymmetry": 0.31}}}, "structure": {"cell": {"a": 4.189, "b": 20.426, "c": 13.276}, "sites": [["Sr", "4a", 0, 0.1146, 0], ["Sr", "4a", 0, 0.1203, 0.3824], ["Ga", "4a", 0, 0.4341, 0.2291], ["Al", "4a", 0, 0.2294, 0.6568], ["Te", "4a", 0, 0.0417, 0.6167], ["Te", "4a", 0, 0.2806, 0.0164], ["Te", "4a", 0, 0.3105, 0.2937], ["Te", "4a", 0, 0.3558, 0.6886], ["Te", "4a", 0, 0.4943, 0.3995]], "relaxed_in": "r²SCAN+rVV10", "starting_structure": "a calculated one from the Alexandria database"}, "ground_state": {"method": "r²SCAN+rVV10", "program": "dft", "energy_above_hull_meV_per_atom": 72, "magnetic_order": "none"}, "notes_on_the_results": {"notes": ["By Löwdin's projections, Al's p orbital along the axis of Vzz holds 0.60 electrons, and the two across it 0.60 each on average. These counts move charge from anions to cations, so they compare only between sites with like neighbours, and to about 0.03 electron. In our tests an imbalance of under 0.2 electron followed the gradient poorly.", "Where the asymmetry is near 1, Vzz's sign and axis say little."]}, "run_times": {"this_property": ["r²SCAN+rVV10 single point with electric field gradients (18 atoms, 80 k-points): 23 s on 16 vCPUs (AMD EPYC).", "r²SCAN+rVV10 single point (18 atoms, 80 k-points): 36 s on 16 vCPUs (AMD EPYC).", "Together these used 16 vCPU-minutes."]}}